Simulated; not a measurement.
{"formula": "Cu2CdSnS4", "space_group": "I-42m", "property": "barrier to an ion's migration", "of": {"ion": "Cu", "charge": 1, "mechanism": "interstitial", "path": "the easiest"}, "method": {"name": "HSE06 in a supercell, on paths from nudged elastic bands in the learned potential PET-MAD", "program": "The DFT code, with UPET 0.3.1 and ASE 3.30 for the paths", "known_error": "In our tests on 21 barriers of charged defects in insulators, nearly all of them vacancies, HSE06 missed the measured one by 0.16 eV on average and was too low in 17, where r²SCAN missed by 0.13 eV."}, "notes": ["The barrier is the least energy, above the lowest form of one isolated interstitial, at which the hops that were found join into an endless path. The energy to make the interstitial, its binding to other defects, and zero-point motion are left out.", "The supercell has 64 atoms and repeats every 11.2 Å, with the crystal's lattice held. The interstitial is made by adding Cu⁺, against a uniform background charge, so no polaron goes with it. The lattice is r²SCAN's, and HSE06's own could give another barrier. The potential has no notion of charge, so its own energies may be those of another charge.", "The potential's own figures, the hops' lengths and the size corrections come from structures that the learned potential PET-MAD relaxed and DFT didn't. The potential was trained on r²SCAN, and has no notion of charge.", "Each energy has its own size correction, for the strain between the defect and its periodic copies, which the potential finds in a cell of 320 atoms.", "HSE06 samples the supercell's whole zone with a mesh of 9 k-points.", "The search follows a limited number of forms and hops, and can miss a lower path.", "Fixed settings of the search for hops, unless a run says otherwise: BFGS relaxes the defect's forms to 0.015 eV/Å or for 150 steps, whichever comes first. Each hop is first relaxed halfway along, in up to 5 of the roomiest ways past the atoms in between. Only hops that may bear on a barrier, and a few more, get a band, by one of those ways. Another way gets one only if its middle lies below that band's top, so a lower way can be missed. A band starts with 5 to 9 images between its ends, and has springs of 1 eV/Å² and the improved tangent. FIRE moves it to 0.3 eV/Å or for 25 steps, and then, with its top image climbing and looser limits for the others, to 0.04 eV/Å or for 80 steps. A band that passes a resting place is split there. A top image that hasn't settled is then moved on its own, by BFGS. A hop is given up if its ends relax to other places, if over 0.12 eV/Å is left on its top image, or if an atom jumps over 2.2 Å between images. In a larger cell BFGS relaxes each form and saddle to 0.01 eV/Å or for 110 steps, with a saddle kept from moving along its unstable mode, or along its band if none is found. It counts as lost there if its fastest atom's distance to one of its 4 nearest neighbours changes by over 0.3 Å. Any band still running 120 minutes into the search is stopped, and so is any relaxation at 180 minutes.", "Fixed settings of the denser bands in PET-MAD: up to 12 hops that still have no saddle, and may decide the easiest path or the barrier that was asked for, get such bands from two starts, and keep the lower. Those have 7 to 35 images between their ends, whatever number the run has set, and springs of 5 eV/Å². FIRE moves them whole for up to 250 steps, and only then do their top images climb, by BFGS. They are given up 220 minutes into the search, and in this potential the search's other two limits on time are 180 minutes longer than usual.", "Fixed settings of DFT's correction of a hop: it takes up to 10 quasi-Newton steps, which start from the potential's force constants and move no atom over 0.2 Å. They end once the next is predicted to change the energy by under 0.02 eV, or 0.06 after the last that is allowed, and that change is added. A saddle whose first forces reach 0.15 eV/Å (rms) is also tested by a step off it, if any step is left. HSE06 takes its own such steps after the semilocal functional's, from that one's geometry and force constants wherever it has settled the cell.", "The values leave out spin–orbit coupling.", "The remaining notes are on the crystal's structure and ground state.", "r²SCAN puts Cu's and Ag's filled d levels too high, so such a compound's gap is typically 0.6 to 1.1 eV too narrow, and can close."], "caution": "Some of these results are doubtful; see the notes after them.", "values": {"barrier_eV": 0.16, "path_crosses_the_crystal": "along c", "hops_calculated_in_DFT": [{"between": "form A and form A", "atoms_move_by_Å": [2.72, 2.72], "saddle_above_the_lowest_form_eV": 0.16}], "neighbours_of_the_ion_that_moves_farthest": {"at_the_limiting_saddle": "3 S at 2.22 to 2.41 Å and 1 Cu at 2.48 Å", "nearest_other_atom_there": "S at 3.20 Å", "nearest_S_there_had_they_not_moved": "2.09 to 2.27 Å"}, "size_correction_in_the_barrier_eV": 0.0, "by_the_learned_potential_alone": {"barrier_eV": 0.15, "energies_along_the_limiting_hop_without_size_correction_eV": [0.0, 0.07, 0.15, 0.11, 0.04, 0.1, 0.15, 0.09, 0.0], "limiting_hop_bows_by_Å": 0.5}}, "structure": {"cell": {"a": 5.582, "c": 10.882}, "sites": [["Cu", "4d", 0, 0.5, 0.25], ["Cd", "2a", 0, 0, 0], ["Sn", "2b", 0, 0, 0.5], ["S", "8i", 0.2416, 0.2416, 0.3603]], "relaxed_in": "r²SCAN", "starting_structure": "a calculated one from the Materials Project"}, "ground_state": {"method": "r²SCAN", "program": "dft", "energy_above_hull_meV_per_atom": 6, "magnetic_order": "none"}, "notes_on_the_results": {"notes": ["As the potential relaxes it, without DFT, the interstitial can rest in several forms. Form A is at (0.00, 0.50, 0.00), with 4 S at 2.48 Å, 2 Cd at 2.92 Å, 2 Sn at 2.94 Å and 2 Cu at 2.65 Å. Form B, which is 0.17 eV higher, is at (0.50, 0.50, 0.26), with 4 S at 2.35 Å, 1 Cd at 2.86 Å, 1 Sn at 3.01 Å and 4 Cu at 2.76 Å. Form C, which is 0.19 eV higher, is at (0.12, 0.12, 0.19), with 3 S at 2.24 to 2.29 Å, 1 Cd at 2.63 Å and 2 Cu at 2.48 Å. Form D, which is 0.28 eV higher, is a pair of Cu atoms 2.36 Å apart, in place of one on a site of Cu.", "The path passes a resting place that DFT didn't calculate, and that the potential, on a structure that it alone relaxed, puts within 0.04 eV of the lowest form. If DFT had it lower than that form, the barrier would be higher by the difference.", "In the potential, and before any correction for the cell's size, the limiting hop has a resting place on the way, 0.11 eV below the saddle.", "For comparison, r²SCAN by the DFT code puts the limiting saddle 0.10 eV above the same form of the interstitial, with the same correction for the cell's size, where HSE06 has 0.16. r²SCAN's forces were already small for the interstitial and the saddle, which it left as the potential had relaxed them.", "On the interstitial as the potential had relaxed it, HSE06 found forces of 0.29 eV/Å (rms), and took 1 step, which moved atoms by up to 0.07 Å. On the saddle as the potential had relaxed it, HSE06 found forces of 0.29 eV/Å (rms), and took 1 step, which moved atoms by up to 0.10 Å.", "Of 31 candidate hops, the potential has a finished band for 19. The search dropped 5 of the 31 beforehand, for lying over about 5 eV halfway or for sliding to another resting place. With no correction for the cell's size, it has the limiting hop's top at 0.15 eV. The lowest hops that this calculation left to the potential are one from form B to form C, of 1.06 Å, with its top at 0.22 eV; one from form A to form C, in which 2 atoms move together, by 2.72 and 2.32 Å, at 0.26 eV; one from form A to form B, of 3.84 Å along ⟨201⟩, at 0.26 eV. Those with no finished band include one from form A to form C, of 3.06 Å, whose roughly relaxed middle lies at 0.40 eV.", "HSE06's barrier was sought only for the easiest path. In the semilocal functional, the easiest path takes 0.10 eV, and joining hops into one network in all three directions takes 0.20 eV without a size correction, by a calculation that rests partly on structures which only the potential relaxed.", "In the supercell the potential has 0.15 eV for the saddle that limits its own easiest path, and on the same structures, with no atom moved, a second potential, PET-OMat, has 0.11 eV."]}, "run_times": {"this_property": ["HSE06 single point (8 atoms, 75 k-points): 17 s on 16 vCPUs (Intel Xeon).", "HSE06 single point, 5 runs (65 atoms, 9 k-points, charged cell): 3.5 to 5.3 min each on 32 vCPUs (Intel Xeon), summing to 23 min.", "The learned potential PET-MAD, relaxations and nudged elastic bands for an interstitial's hops, then single points of the smaller cell in PET-OMat (65 atoms, at least 19 paths, minima and saddles relaxed again with 321 atoms): 2.6 h on 16 vCPUs (AMD EPYC).", "The learned potential PET-MAD, finite-difference Hessian to precondition DFT's steps, 2 runs (65 atoms): 82 to 86 s each on 4 vCPUs (AMD EPYC).", "r²SCAN single point, 2 runs (65 atoms, 9 k-points, charged cell): 24 to 25 s each on 16 vCPUs (AMD EPYC).", "Together these used 54 vCPU-hours."]}}